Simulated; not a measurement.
{"material": "PdIn on 3C-SiC(001)", "family": "contacts to silicon carbide", "design": {"semiconductor": "3C-SiC", "face": "(001)", "contact": "PdIn"}, "name": "PdIn on 3C-SiC(001)", "semiconductor": "3C-SiC", "semiconductor_face": "(001)", "contact": "PdIn", "contact_structure": "CsCl type", "contact_space_group": "Pm-3m", "spin": "none, so any magnetic order is left out", "terminating_element": null, "segregated_element": null, "method": "Periodic cells of alternating semiconductor and contact, each with two interfaces and its own orientation of the contact, which takes the strain. The learned potential PET-MAD chose each cell's endings and arrangement. Our DFT code then relaxed all but the semiconductor's middle in r²SCAN (PAW, 480 eV). A barrier joins r²SCAN's Fermi level to the bulk's HSE06 band edges through the electrostatic potential in that middle, with spin–orbit coupling in the valence edge. It and the interface energy are means of the cell's two interfaces. The interface energy is against the bulk semiconductor and the strained contact, whose strain energy is the learned potential's, at the chemical potentials given, which are in the middle of any range that is left free, and against the pure element for any added atoms. That with no reservoir has each cell at the potentials that favour it least, of those that the two crystals allow. A relaxation has settled once its forces are under 0.12 eV/Å and the next step promises under 0.03 eV, or once they are under 0.35 eV/Å and two steps have gained under 0.03 eV.", "check_against_measurements": {"summary": "This method failed its comparison with measurements on such contacts. Against 8 published barriers of cleanly laid or reacted contacts on bare 6H-SiC, it was 0.39 eV off (root mean square), and 0.18 eV too high on average. Seven more, on oxygen-covered 3C-SiC, were 0.71 eV too low. Over all 15, the difference between two contacts was 0.51 eV off, which is worse than the 0.41 eV of predicting none, and had the right sign in only 12 of 23 pairs that differ by 0.2 eV or more. Most compounds, and interface energies, are unchecked. The calculated gaps are 0.11 to 0.14 eV under the measured ones in Hara's thesis (Kyoto University). So these values are this method's, and aren't known to be a real contact's.", "properties": {}}, "notes": ["with one cell, the barrier is that of the arrangement found, and another search could give a different one", "every interface is clean and at 0 K; the search lets the outer 3 to 4 Å of each crystal mix, which for a reactive metal can take up most or all of the contact, as that may be only 11 Å thick", "the search is short and can miss the lowest arrangement, and the barriers have no image lowering or band bending", "the k-mesh is shifted to leave out the zone's centre, so states at a band's very edge aren't sampled; a negative barrier means that the Fermi level lies in the band, and its size is rough", "VASP supplied the band edges' small steps from the k-mesh to the true extrema, and the spin–orbit shift"], "electron_barrier_eV": 0.88, "hole_barrier_eV": 1.35, "hse06_band_gap_eV": 2.22, "interface_energy_J_per_m2": 0.74, "interface_energy_with_no_reservoir_J_per_m2": 1.53, "values_are": "means over the cells", "cells_without_a_result": 0, "barrier_standard_error_eV": 0.27, "barrier_standard_error_is": "from the 0.27 eV by which such a contact's cells usually scatter", "chemical_potentials_against_the_elements_eV": {"Si": -0.36, "C": -0.36, "Pd": -0.57, "In": -0.57}, "cells": [{"contact_face": "(100)", "contact_strains_percent": [-5.8, -5.8], "area_angstrom2": 37.9, "formula": "C36In16Pd20Si40", "electron_barrier_eV": 0.88, "hole_barrier_eV": 1.35, "interface_energy_J_per_m2": 0.74, "k_mesh": [4, 4, 1], "largest_force_eV_per_angstrom": 0.069, "relaxation_settled": true, "thickest_mixed_layer_angstrom": 0.0, "contact_atoms": 36, "contact_atoms_over_3.6_angstrom_from_the_semiconductors": 28, "structure_from_the_learned_potential": {"lattice_angstrom": [[6.157, 0.0, 0.0], [0.0, 6.157, 0.0], [-0.008, -0.015, 37.75]], "species": ["In", "In", "In", "In", "Pd", "Pd", "Pd", "Pd", "Si", "Si", "Si", "Si", "C", "C", "C", "C", "Si", "Si", "Si", "Si", "C", "C", "C", "C", "Si", "Si", "Si", "Si", "C", "C", "C", "C", "Si", "Si", "Si", "Si", "C", "C", "C", "C", "Si", "Si", "Si", "Si", "C", "C", "C", "C", "Si", "Si", "Si", "Si", "C", "C", "C", "C", "Si", "Si", "Si", "Si", "C", "C", "C", "C", "Si", "Si", "Si", "Si", "C", "C", "C", "C", "Si", "Si", "Si", "Si", "C", "C", "C", "C", "Si", "Si", "Si", "Si", "Pd", "Pd", "Pd", "Pd", "In", "In", "In", "In", "Pd", "Pd", "Pd", "Pd", "In", "In", "In", "In", "Pd", "Pd", "Pd", "Pd", "In", "In", "In", "In", "Pd", "Pd", "Pd", "Pd"], "cartesian_positions_angstrom": [[4.622, 6.164, -13.976], [4.622, 3.086, -13.976], [1.543, 3.086, -13.976], [1.543, 6.164, -13.976], [3.082, 1.548, -12.162], [0.003, 1.548, -12.162], [0.003, 4.627, -12.162], [3.082, 4.627, -12.162], [1.541, 1.544, -10.366], [4.619, 4.623, -10.367], [1.541, 4.623, -10.366], [4.619, 1.544, -10.367], [1.54, 3.084, -9.26], [1.54, 0.005, -9.26], [4.618, 3.084, -9.261], [4.618, 6.162, -9.261], [6.158, 6.162, -8.172], [3.08, 3.083, -8.173], [6.158, 3.084, -8.172], [3.08, 6.162, -8.172], [-0.001, 1.544, -7.085], [3.077, 4.622, -7.084], [3.077, 1.544, -7.084], [-0.001, 4.622, -7.083], [1.538, 1.541, -5.99], [4.618, 1.541, -5.991], [4.617, 4.62, -5.99], [1.539, 4.62, -5.99], [1.539, 0.002, -4.901], [1.539, 3.08, -4.901], [4.618, 0.002, -4.901], [4.617, 3.08, -4.901], [3.079, 3.079, -3.81], [3.079, 0.0, -3.81], [6.157, 3.079, -3.81], [6.157, 0.0, -3.81], [3.079, 4.618, -2.721], [3.079, 1.539, -2.721], [6.157, 4.618, -2.721], [6.157, 1.539, -2.721], [4.618, 1.539, -1.633], [4.618, 4.618, -1.633], [1.539, 1.539, -1.633], [1.539, 4.618, -1.633], [4.618, 3.079, -0.544], [4.618, 0.0, -0.544], [1.539, 3.079, -0.544], [1.539, 0.0, -0.544], [0.0, 0.0, 0.544], [0.0, 3.079, 0.544], [3.079, 0.0, 0.544], [3.079, 3.079, 0.544], [0.0, 1.539, 1.633], [0.0, 4.618, 1.633], [3.079, 1.539, 1.633], [3.079, 4.618, 1.633], [1.539, 4.618, 2.721], [1.539, 1.539, 2.721], [4.618, 4.618, 2.721], [4.618, 1.539, 2.721], [1.539, 0.0, 3.81], [1.539, 3.079, 3.81], [4.618, 0.0, 3.81], [4.618, 3.079, 3.81], [3.079, 3.077, 4.899], [3.079, -0.002, 4.9], [6.158, 3.077, 4.899], [6.158, -0.002, 4.899], [6.157, 4.616, 5.992], [3.08, 4.616, 5.993], [3.079, 1.538, 5.993], [6.157, 1.537, 5.992], [1.54, 4.614, 7.079], [1.54, 1.535, 7.08], [4.619, 1.535, 7.081], [4.619, 4.614, 7.081], [1.54, 6.153, 8.168], [1.54, 3.075, 8.168], [4.618, 3.074, 8.169], [4.618, -0.004, 8.169], [3.08, 6.151, 9.272], [0.002, 3.072, 9.272], [0.002, 6.151, 9.272], [3.08, 3.072, 9.272], [6.151, 1.532, 11.065], [3.072, 4.61, 11.065], [6.151, 4.61, 11.065], [3.072, 1.531, 11.065], [4.612, 3.071, 12.88], [1.534, 3.071, 12.88], [4.612, 6.149, 12.88], [1.534, 6.149, 12.88], [6.154, 1.532, 14.679], [6.154, 4.61, 14.679], [3.075, 1.532, 14.679], [3.075, 4.61, 14.679], [1.535, 3.07, 16.503], [1.535, 6.148, 16.503], [4.613, 3.07, 16.503], [4.613, 6.148, 16.503], [6.155, 1.531, 18.329], [6.155, 4.609, 18.329], [3.076, 1.531, 18.329], [3.076, 4.609, 18.329], [1.536, 3.069, 20.154], [1.536, 6.148, 20.154], [4.614, 3.069, 20.154], [4.614, 6.148, 20.154], [6.156, 1.53, 21.977], [6.156, 4.608, 21.977], [3.077, 1.53, 21.977], [3.077, 4.608, 21.977]]}, "structure_relaxed_in_r2scan": {"lattice_angstrom": [[6.157, 0.0, 0.0], [0.0, 6.157, 0.0], [-0.005, -0.014, 37.732]], "species": ["In", "In", "In", "In", "Pd", "Pd", "Pd", "Pd", "Si", "Si", "Si", "Si", "C", "C", "C", "C", "Si", "Si", "Si", "Si", "C", "C", "C", "C", "Si", "Si", "Si", "Si", "C", "C", "C", "C", "Si", "Si", "Si", "Si", "C", "C", "C", "C", "Si", "Si", "Si", "Si", "C", "C", "C", "C", "Si", "Si", "Si", "Si", "C", "C", "C", "C", "Si", "Si", "Si", "Si", "C", "C", "C", "C", "Si", "Si", "Si", "Si", "C", "C", "C", "C", "Si", "Si", "Si", "Si", "C", "C", "C", "C", "Si", "Si", "Si", "Si", "Pd", "Pd", "Pd", "Pd", "In", "In", "In", "In", "Pd", "Pd", "Pd", "Pd", "In", "In", "In", "In", "Pd", "Pd", "Pd", "Pd", "In", "In", "In", "In", "Pd", "Pd", "Pd", "Pd"], "cartesian_positions_angstrom": [[4.619, 6.163, -14.01], [4.619, 3.084, -14.01], [1.541, 3.084, -14.01], [1.541, 6.163, -14.01], [3.08, 1.545, -12.2], [0.001, 1.545, -12.2], [0.001, 4.623, -12.2], [3.08, 4.623, -12.2], [1.54, 1.541, -10.35], [4.619, 4.62, -10.35], [1.54, 4.62, -10.349], [4.619, 1.541, -10.35], [1.54, 3.081, -9.261], [1.54, 0.002, -9.26], [4.618, 3.08, -9.262], [4.618, 6.159, -9.261], [6.157, 6.158, -8.173], [3.079, 3.08, -8.174], [6.157, 3.08, -8.174], [3.079, 6.158, -8.173], [0.0, 1.541, -7.084], [3.078, 4.619, -7.084], [3.078, 1.541, -7.084], [0.0, 4.619, -7.084], [1.539, 1.54, -5.992], [4.618, 1.54, -5.992], [4.618, 4.619, -5.992], [1.539, 4.619, -5.992], [1.54, 0.001, -4.901], [1.54, 3.08, -4.902], [4.618, 0.001, -4.902], [4.618, 3.079, -4.902], [3.079, 3.079, -3.81], [3.079, 0.0, -3.81], [6.157, 3.079, -3.81], [6.157, 0.0, -3.81], [3.079, 4.618, -2.721], [3.079, 1.539, -2.721], [6.157, 4.618, -2.721], [6.157, 1.539, -2.721], [4.618, 1.539, -1.633], [4.618, 4.618, -1.633], [1.539, 1.539, -1.633], [1.539, 4.618, -1.633], [4.618, 3.079, -0.544], [4.618, 0.0, -0.544], [1.539, 3.079, -0.544], [1.539, 0.0, -0.544], [0.0, 0.0, 0.544], [0.0, 3.079, 0.544], [3.079, 0.0, 0.544], [3.079, 3.079, 0.544], [0.0, 1.539, 1.633], [0.0, 4.618, 1.633], [3.079, 1.539, 1.633], [3.079, 4.618, 1.633], [1.539, 4.618, 2.721], [1.539, 1.539, 2.721], [4.618, 4.618, 2.721], [4.618, 1.539, 2.721], [1.539, 0.0, 3.81], [1.539, 3.079, 3.81], [4.618, 0.0, 3.81], [4.618, 3.079, 3.81], [3.078, 3.078, 4.902], [3.078, -0.0, 4.902], [6.157, 3.078, 4.902], [6.157, -0.001, 4.902], [6.157, 4.617, 5.994], [3.078, 4.617, 5.993], [3.078, 1.538, 5.993], [6.157, 1.538, 5.993], [1.539, 4.616, 7.083], [1.539, 1.538, 7.083], [4.618, 1.538, 7.083], [4.618, 4.616, 7.083], [1.539, 6.156, 8.171], [1.539, 3.077, 8.171], [4.618, 3.077, 8.171], [4.618, -0.002, 8.171], [3.078, 6.154, 9.26], [-0.0, 3.076, 9.26], [-0.0, 6.154, 9.26], [3.079, 3.076, 9.26], [6.153, 1.535, 11.111], [3.074, 4.614, 11.111], [6.153, 4.614, 11.111], [3.074, 1.535, 11.111], [4.613, 3.073, 12.923], [1.535, 3.073, 12.923], [4.613, 6.152, 12.923], [1.535, 6.152, 12.923], [6.153, 1.533, 14.696], [6.153, 4.612, 14.696], [3.074, 1.533, 14.696], [3.074, 4.612, 14.696], [1.535, 3.072, 16.501], [1.535, 6.15, 16.501], [4.614, 3.072, 16.501], [4.614, 6.15, 16.501], [6.153, 1.532, 18.324], [6.153, 4.61, 18.324], [3.075, 1.532, 18.324], [3.075, 4.61, 18.324], [1.536, 3.07, 20.148], [1.536, 6.149, 20.148], [4.614, 3.07, 20.148], [4.614, 6.149, 20.148], [6.154, 1.531, 21.951], [6.154, 4.609, 21.951], [3.075, 1.531, 21.951], [3.075, 4.609, 21.951]]}}], "notes_on_the_results": {"notes": ["the search could add or remove atoms at the chemical potentials given, as if from a reservoir, and the interface energy includes what that gained; had the two crystals been their only source, with pure elements left over, the same cells would give 1.53 J/m², or less if those elements reacted in turn"]}, "run_times": ["structure search with the learned potential PET-MAD, 4 runs (112 to 170 atoms): 429 to 618 s each on 16 vCPUs (AMD EPYC, Intel Xeon).", "r²SCAN relaxation in our DFT code (112 atoms): 83 s on 16 vCPUs (Intel Xeon).", "r²SCAN single point in our DFT code (112 atoms): 236 s on 16 vCPUs (AMD EPYC)."]}